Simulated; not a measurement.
{"formula": "Rb4K3F8", "space_group": "C2/m", "property": "Bader charges", "method": {"name": "r²SCAN, with Bader's analysis of the density", "program": "our DFT code", "known_error": "In our tests on over 100 crystals, our DFT code's and VASP's mean charges of an element differed by 0.01 e in the median, and by about 0.3 e at most, in perchlorates, where our DFT code's match a calculation with all the electrons."}, "notes": ["Sites are numbered by element in the order of the structure's list, and are given only where an element's atoms differ by 0.05 e or more.", "A Bader charge is not an oxidation state: in a salt it's usually smaller, and in an alloy it also counts how the atoms share the space.", "Our own script averages the atoms' charges, and gives any maximum of the density on a bond between two like atoms of a non-metal or metalloid to those atoms.", "Electrons between the atoms, as in an electride, count as an atom's unless the density has a maximum there.", "The remaining notes are on the crystal's structure and ground state.", "r²SCAN can give a metal moments that are too large, or that the real one lacks, and can choose the wrong order."], "caution": "The crystal's structure or ground state is in some doubt; see the notes after the results.", "values": {"mean_charges_e": {"Rb": 0.89, "K": 0.89, "F": -0.78}, "charges_of_unlike_sites_e": {"F1": -0.86, "F2": -0.75, "F3": -0.76, "F4": -0.75}, "mean_basin_volumes_Å3": {"Rb": 25.5, "K": 21.0, "F": 18.9}}, "structure": {"cell": {"a": 11.047, "b": 11.068, "c": 7.763, "beta": 134.59}, "sites": [["Rb", "2a", 0, 0, 0], ["Rb", "2d", 0, 0.5, 0.5], ["Rb", "4e", 0.25, 0.25, 0], ["K", "2b", 0, 0.5, 0], ["K", "4f", 0.25, 0.25, 0.5], ["F", "4g", 0, 0.2547, 0], ["F", "4h", 0, 0.2623, 0.5], ["F", "4i", 0.2666, 0, 0.5107], ["F", "4i", 0.2688, 0, 0.0254]], "relaxed_in": "r²SCAN", "starting_structure": "a calculated one from the Alexandria database"}, "ground_state": {"method": "r²SCAN", "program": "our DFT code", "energy_above_hull_meV_per_atom": 83, "magnetic_order": "ferromagnetic", "kind_of_order_is_decided_in_this_method": false}, "notes_on_the_results": {"notes": ["The basins leave out 7% of the cell, where the density is under 0.001 electrons per bohr³.", "The remaining notes are on the crystal's structure and ground state.", "The magnetic order is undecided, since the lowest states are too close to rank with confidence.", "The crystal's carriers and moments are those of holes in its anions' p bands. A functional without exact exchange spreads such holes too far, and so can a hybrid on the same symmetric structure. A real crystal would probably trap them, on single anions or in bonds between two, and not be a magnetic metal."]}, "run_times": {"this_property": ["Our DFT code, r²SCAN single point with Bader charges (15 atoms, 360 k-points, spin-polarised): 2.4 min on 16 vCPUs (Intel Xeon)."]}}